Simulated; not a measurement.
{"formula": "SrGeOS", "space_group": "Pbcm", "property": "refractive index and optical absorption", "method": {"name": "r²SCAN by independent particles, moved to HSE06's gap, without excitons, local fields, phonons or spin–orbit coupling", "program": "dft", "known_error": "In our tests on 54 crystals with direct gaps over 1.2 eV, it missed the refractive index measured below the gap by 3% on average, while Abbe numbers were about a quarter too high, and absorption near the edge was often only half the measured."}, "notes": ["The onsets share the error of HSE06's gap. In our tests on 150 semiconductors to which it gave 1 to 4 eV, HSE06 missed the measured gap by 0.3 eV on average, and was up to about 1 eV too narrow in ionic ones.", "The remaining notes are on the crystal's structure and ground state.", "The gap in r²SCAN is typically 20 to 30% too narrow, by our tests."], "values": {"refractive_index_at_long_wavelengths": 2.15, "electronic_permittivity": 4.64, "refractive_index_at_589_nm": 2.26, "refractive_index_at_589_nm_by_polarisation": {"along a": 2.32, "along b": 2.24, "along c": 2.21}, "birefringence_at_long_wavelengths": 0.084, "birefringence_at_589_nm": 0.11, "abbe_number": 15, "onset_of_direct_absorption_at_1_per_μm_eV": 3.45, "onset_above_band_gap_eV": 0.4, "onset_of_direct_absorption_at_10_per_μm_eV": 3.92, "direct_absorption_at_589_nm_per_μm": 0, "efficiency_of_an_ideal_solar_cell_0.5_μm_thick_by_direct_absorption_percent": 1.4}, "structure": {"cell": {"a": 8.048, "b": 7.515, "c": 5.763}, "sites": [["Sr", "4d", 0.1869, 0.0075, 0.25], ["Ge", "4d", 0.4031, 0.6171, 0.25], ["O", "4c", 0.6909, 0.25, 0], ["S", "4d", 0.1776, 0.4137, 0.25]], "relaxed_in": "r²SCAN", "starting_structure": "a calculated one from the Open Quantum Materials Database"}, "ground_state": {"method": "r²SCAN", "program": "dft", "energy_above_hull_meV_per_atom": 105, "magnetic_order": "none"}, "notes_on_the_results": {"notes": ["Every transition is moved up by 0.53 eV, which makes the least direct gap 3.23 eV, as in HSE06. The band gap in HSE06 is 3.05 eV, and without phonons nothing is absorbed between the two.", "The transition across r²SCAN's least direct gap, at Γ, is forbidden or nearly so: its Kane energy 2|p|²/m is under 0.01 eV. The first transition at that point whose mean Kane energy is 1 eV or more lies 1.30 eV higher.", "Some polarisation reaches 1 per μm at 3.34 eV, and at 3.66 eV all of them do, a spread of 0.32 eV. By axis, it is first reached at 3.66 eV along a, 3.58 eV along b and 3.34 eV along c.", "Up to 10 eV, the mean ε₂, smoothed by 0.1 eV, has peaks of 6.9 at 4.9 eV and 6.4 at 7.9 eV.", "Sunlight (AM1.5G) offers 1.6 mA/cm² above the band gap of 3.05 eV, of which a film 500 nm thick on a mirror, with no reflection at its front, absorbs 0.6 by direct transitions. With only the radiative loss of a perfect absorber with that gap, a film's efficiency would be 1.4%."]}, "run_times": {"this_property": ["HSE06 single point with band energies (16 atoms, 36 k-points, bands at 6 k-points): 35 s on 16 vCPUs (AMD EPYC).", "r²SCAN single point with independent-particle optics (16 atoms, 48 k-points, 24-point k-mesh for the optics, 158 bands, k·p interpolation between the k-points): 92 s on 4 vCPUs (AMD EPYC).", "r²SCAN single point with independent-particle optics (16 atoms, 48 k-points, 1 k-point for the optics, 51 empty bands): 22 s on 4 vCPUs (AMD EPYC).", "Together these used 17 vCPU-minutes."]}}